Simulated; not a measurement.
{"formula": "Sr2Pd2Al", "space_group": "Fdd2", "property": "electric field gradients and quadrupole couplings", "method": {"name": "r²SCAN", "program": "dft", "known_error": "In our tests on 74 crystals, 83 quadrupole couplings of various elements lay typically 10% from the measured ones, and within 25% four times in five, though small ones can be far off."}, "notes": ["The gradients are for atoms at rest. Vzz is the tensor's principal value of largest size. A coupling is the size of eQVzz/h, for the isotope's tabulated quadrupole moment Q (Stone, IAEA, INDC(NDS)-0833, 2021)."], "caution": "Some of these results are doubtful; see the notes after them.", "structure": {"cell": {"a": 10.397, "b": 15.705, "c": 6.043}, "sites": [["Sr", "16b", 0.0819, 0.2008, 0], ["Pd", "16b", 0.0898, 0.1283, 0.4913], ["Al", "8a", 0, 0, 0.2783]], "relaxed_in": "r²SCAN", "starting_structure": "a measured one from the Crystallography Open Database"}, "values": {"sites": {"Sr": {"Vzz_1e21_V_per_m2": -7.07, "asymmetry": 0.81, "isotope": "87Sr", "quadrupole_coupling_size_MHz": 52.1, "highest_NQR_line_MHz": 8.21}, "Pd": {"Vzz_1e21_V_per_m2": null}, "Al": {"Vzz_1e21_V_per_m2": -1.89, "asymmetry": 0.5, "Vzz_axis": "at 15° to its shortest bond (to Pd)", "isotope": "27Al", "quadrupole_coupling_size_MHz": 6.7, "highest_NQR_line_MHz": 1.92}}}, "ground_state": {"method": "r²SCAN", "program": "dft", "energy_above_hull_meV_per_atom": 0, "magnetic_order": "none"}, "notes_on_the_results": {"notes": ["In 10²¹ V/m², Vzz comes out as −9.59 (asymmetry 0.66) at Pd. That isn't given as a value, since it's what is left of large parts that cancel, on which our codes have disagreed.", "By Löwdin's projections, Al's p orbital along the axis of Vzz holds 0.81 electrons, and the two across it 0.77 each on average. These counts move charge from anions to cations, so they compare only between sites with like neighbours, and to about 0.03 electron. So small an imbalance says little about the gradient.", "At Sr, a coarser mesh of k-points may change the gradient by up to a quarter, or by 0.04 × 10²¹ V/m² where it is small.", "Where the asymmetry is near 1, Vzz's sign and axis say little."]}, "run_times": {"this_property": ["r²SCAN single point with electric field gradients, 2 runs (10 atoms): 15 s (768 k-points) and 37 s (1,620 k-points) on 16 vCPUs.", "r²SCAN single point (10 atoms, 384 k-points): 24 s on 4 vCPUs (AMD EPYC).", "Together these used 15 vCPU-minutes."]}}